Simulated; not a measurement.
{"formula": "NbPdCu", "space_group": "P-6m2", "property": "electric field gradients and quadrupole couplings", "method": {"name": "r²SCAN", "program": "our DFT code", "known_error": "In our tests on 74 crystals, 83 quadrupole couplings of various elements lay typically 10% from the measured ones, and within 25% four times in five, though small ones can be far off."}, "notes": ["The gradients are for atoms at rest. Vzz is the tensor's principal value of largest size. A coupling is the size of eQVzz/h, for the isotope's tabulated quadrupole moment Q (Stone, IAEA, INDC(NDS)-0833, 2021).", "The gradient at Pd is what is left of large parts that cancel. In our repeats of gradients over 0.3 × 10²¹ V/m² that passed our other checks, our DFT code's and VASP's sizes differed by over a quarter at 3 of 36 sites of Pd and 12 of 55 of Pt."], "caution": "Some of these results are doubtful; see the notes after them.", "structure": {"cell": {"a": 4.348, "c": 2.692}, "sites": [["Nb", "1a", 0, 0, 0], ["Pd", "1d", "1/3", "2/3", 0.5], ["Cu", "1f", "2/3", "1/3", 0.5]], "relaxed_in": "r²SCAN", "starting_structure": "a calculated one from the Alexandria database"}, "values": {"sites": {"Nb": {"Vzz_1e21_V_per_m2": 2.84, "asymmetry": 0.0, "isotope": "93Nb", "quadrupole_coupling_size_MHz": 22.0, "highest_NQR_line_MHz": 3.66}, "Pd": {"Vzz_1e21_V_per_m2": 0.14, "asymmetry": 0.0, "isotope": "105Pd", "quadrupole_coupling_size_MHz": 2.26, "highest_NQR_line_MHz": 0.679}, "Cu": {"Vzz_1e21_V_per_m2": 2.99, "asymmetry": 0.0, "Vzz_axis": "along c (towards a neighbouring Cu)", "isotope": "63Cu", "quadrupole_coupling_size_MHz": 15.9, "highest_NQR_line_MHz": 7.96}}}, "ground_state": {"method": "r²SCAN", "program": "our DFT code", "energy_above_hull_meV_per_atom": 52, "magnetic_order": "none"}, "notes_on_the_results": {"notes": ["By Löwdin's projections, Cu's d orbitals hold 9.68 electrons, and dxy + dx²−y² − (dxz + dyz)/2 − dz² is −0.05, with z along the axis of Vzz. These counts move charge from anions to cations, so they compare only between sites with like neighbours, and to about 0.03 electron. A positive imbalance makes Vzz more positive, but uneven p orbitals, which aren't counted, often outweigh it.", "At Nb and Pd, a coarser mesh of k-points may change the gradient by up to a quarter, or by 0.04 × 10²¹ V/m² where it is small."]}, "run_times": {"this_property": ["Our DFT code, r²SCAN single point with electric field gradients (3 atoms, 27,716 k-points): 18 s on 16 vCPUs (AMD EPYC).", "Our DFT code, r²SCAN single point with electric field gradients (3 atoms, 10,830 k-points): 27 s on 4 vCPUs (AMD EPYC).", "Our DFT code, r²SCAN single point (3 atoms, 5,625 k-points): 21 s on 4 vCPUs (AMD EPYC).", "Together these used 8.0 vCPU-minutes."]}}